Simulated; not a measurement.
{"formula": "SrErCuTe3", "space_group": "Cmcm", "property": "relaxed structure and formation energy", "method": {"name": "r²SCAN+rVV10", "program": "our DFT code"}, "notes": ["A learned potential took the relaxation's first steps, and DFT finished it. No distortion of lower symmetry was looked for, except any that an order of spins or orbitals brings, so the crystal may be unstable against one.", "The values with spin–orbit coupling rest on a further run, with no atom moved. All the others leave it out. In our tests on six compounds, our DFT code and VASP differed by 0.01 eV per atom on average in the coupling's effect on the formation energy.", "The hull is built from a list of measured and predicted phases of these elements, in the same method. Most of those were relaxed by a learned potential and then loosely by DFT, which in a few left the potential's cell as it was.", "A label such as Te1 counts that element's sites, in the structure's order.", "Er is calculated as trivalent, with its 4f electrons held in the core, so their moment and levels are left out. Its PAW file is pslibrary's, regenerated with an added f projector that was set by agreement with VASP.", "Holding 4f in the core leaves false steps in formation energy from one lanthanide to the next. The energy above the hull mostly cancels these steps. A frozen 4f shell overstates the lanthanides' contraction. In our r²SCAN tests against measured cells, insulators' volumes were typically 2% too large with Pr or Nd and 1 to 2% too small with Dy to Tm, against 0.5% too large with Y, La or Lu.", "r²SCAN+rVV10 puts Cu's and Ag's filled d levels too high, so such a compound's gap is typically 0.6 to 1.1 eV too narrow, and can close.", "With spin–orbit coupling a gap in r²SCAN+rVV10 is usually too narrow, so it needn't be nearer the real one than the gap without.", "Its values with spin–orbit coupling are our DFT code's without it, plus the changes that VASP finds in r²SCAN, since our DFT code can't add it with our PAW files that hold 4f electrons in the core."], "structure": {"cell": {"a": 4.303, "b": 14.402, "c": 11.202}, "sites": [["Sr", "4c", 0, 0.2455, 0.25], ["Er", "4a", 0, 0, 0], ["Cu", "4c", 0, 0.5298, 0.25], ["Te", "4c", 0, 0.9218, 0.25], ["Te", "8f", 0, 0.3597, 0.5636]], "relaxed_in": "r²SCAN+rVV10", "before_relaxation": {"source": "a calculated one, made by putting other elements into a structure from the Materials Project or the Crystallography Open Database and relaxing it with the learned potential PET-OMat", "space_group": "Cmcm", "cell": {"a": 4.329, "b": 14.58, "c": 11.267}, "sites": [["Sr", "4c", 0, 0.2434, 0.25], ["Er", "4a", 0, 0, 0], ["Cu", "4c", 0, 0.5296, 0.25], ["Te", "4c", 0, 0.9208, 0.25], ["Te", "8f", 0, 0.3601, 0.5631]]}}, "values": {"formation_energy_eV_per_atom": -1.403, "energy_above_hull_meV_per_atom": 0, "band_gap_eV": 0.83, "gap_is_direct": false, "least_direct_gap_eV": 1.1, "density_g_per_cm3": 6.71, "volume_Å3_per_atom": 28.92, "magnetic_order_without_4f_moments": "none", "formation_energy_with_spin_orbit_eV_per_atom": -1.389, "band_gap_with_spin_orbit_eV": 0.61, "least_direct_gap_with_spin_orbit_eV": 0.92, "dimensions_of_bonding": 3, "is_polar": false, "nearest_neighbours_Å": {"Cu–Te": 2.63, "Er–Te": 3.02, "Sr–Te": 3.33}, "neighbours": {"Sr": "8 Te (2 at 3.33, 4 at 3.36 and 2 at 3.88 Å) and 2 Cu at 3.78 Å", "Er": "6 Te (2 at 3.02 and 4 at 3.04 Å) [ErTe₆ octahedron]", "Cu": "4 Te (2 at 2.63 and 2 at 2.65 Å) [CuTe₄ tetrahedron]", "Te1": "2 Cu at 2.65 Å (108° apart), 2 Er at 3.02 Å and 2 Sr at 3.33 Å", "Te2": "1 Cu at 2.63 Å, 2 Er at 3.04 Å and 3 Sr (2 at 3.36 and 1 at 3.88 Å)"}, "shortest_distances_of_other_pairs_Å": {"Er–Cu": 3.56}, "lowest_mixture_of_other_formulas": [{"formula": "SrEr2Te4", "space_group": "Pnma", "share_of_atoms": 0.583, "formation_energy_eV_per_atom": -1.764, "structure_is_by_analogy": true}, {"formula": "Cu7Te4", "space_group": "P-3m1", "share_of_atoms": 0.229, "formation_energy_eV_per_atom": -0.071, "structure_is_from": "OQMD"}, {"formula": "SrTe", "space_group": "Fm-3m", "share_of_atoms": 0.167, "formation_energy_eV_per_atom": -2.04, "structure_is_from": "the Materials Project"}, {"formula": "Cu", "share_of_atoms": 0.021}], "energy_above_that_mixture_meV_per_atom": -18}, "notes_on_the_results": {"notes": ["Through its 8 Te, Sr shares faces with 2 Sr, edges with 4 Sr, 6 Er and 3 Cu, and corners with 4 Er and 4 Cu. Through its 6 Te, Er shares edges with 6 Sr, 2 Er and 4 Cu, and corners with 4 Sr and 2 Er (Er–Te–Er 136°). Through its 4 Te, Cu shares edges with 3 Sr and 4 Er, and corners with 4 Sr and 2 Cu (Cu–Te–Cu 108°).", "The formation energy is relative to fcc Sr (ferromagnetic in r²SCAN+rVV10, unlike the real metal; the moments lower that metal by about 8 meV per Sr atom), hcp Er (taken without spin, though weak 5d moments would lower that metal by about 20 meV per atom in r²SCAN with 4f frozen), fcc Cu and trigonal Te.", "Another structure of this formula, one from OQMD in space group Pnma, is level with the crystal, and has nearly the same volume.", "No moments survive from a start with parallel spins.", "The band gap is indirect, from Γ to the zone-boundary point k = (0, 1, 0). The least direct gap lies at the zone-boundary point k = (0, 1, 0). Here k is in the reciprocal axes of the conventional cell.", "In VASP's r²SCAN, the gap with spin–orbit coupling is 0.63 eV, against 0.85 eV without it. Its band edges weren't searched for again with spin–orbit coupling, so its gap with that may be too wide."], "on_the_method": {"known_error": "On compounds with a large volume per atom in our tests, it missed measured formation enthalpies by 0.06 eV per atom and volumes by 1.7% on average. Its competing phases and elements may have used any of our builds. Put on one zero, their energies agreed within 0.13 meV per atom in nine of ten, but about one magnetic run in fifty ended in another state."}}, "run_times": {"relaxation_and_ground_state": ["The learned potential PET-OMat, first guess at the structure, which DFT may not use (12 atoms): 14 s on 4 vCPUs (AMD EPYC).", "Our DFT code, r²SCAN+rVV10 single point, 2 runs (12 atoms): 22 s (24 k-points, spin-polarised) and 36 s (108 k-points) on 4 vCPUs (Intel Xeon).", "Our DFT code, r²SCAN+rVV10 single point (12 atoms, 160 k-points): 19 s on 16 vCPUs (Intel Xeon).", "Our DFT code, r²SCAN+rVV10 relaxation (12 atoms, 81 k-points, 5 steps): 18 s on 16 vCPUs (Intel Xeon).", "Our DFT code, r²SCAN+rVV10 single point with band energies (12 atoms, 80 k-points, bands at 99 k-points): 18 s on 16 vCPUs (Intel Xeon).", "Our DFT code, r²SCAN+rVV10 single point with band energies (12 atoms, 80 k-points, bands at 8 k-points): 31 s on 4 vCPUs (Intel Xeon)."]}}